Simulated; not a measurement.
{"formula": "Li4Ba3As4", "space_group": "Immm", "property": "relaxed structure and formation energy", "method": {"name": "r²SCAN", "program": "dft", "known_error": "On compounds other than oxides and halides in our tests, it missed measured formation enthalpies by 0.06 eV per atom and volumes by 1.6% on average. Its competing phases and elements may have used one too. Put on one zero, their energies agreed within 0.13 meV per atom in nine of ten, but about one magnetic run in fifty ended in another state."}, "notes": ["A learned potential took the relaxation's first steps, and DFT finished it. No distortion of lower symmetry was looked for, except any that an order of spins or orbitals brings, so the crystal may be unstable against one.", "The hull is built from a list of measured and predicted phases of these elements, in the same method. Most of those were relaxed by a learned potential and then loosely by DFT, which in a few left the potential's cell as it was.", "A label such as Ba1 counts that element's sites, in the structure's order.", "The formation energy is relative to bcc Li, bcc Ba and black As (not its usual form).", "Our list of phases has no other structure of this formula, so none was compared."], "caution": "Some of these results are doubtful; see the notes after them.", "values": {"formation_energy_eV_per_atom": -1.117, "energy_above_hull_meV_per_atom": 0, "cohesive_energy_eV_per_atom": 3.29, "band_gap_eV": 0.25, "gap_is_direct": false, "least_direct_gap_eV": 0.34, "density_g_per_cm3": 4.58, "volume_Å3_per_atom": 24.35, "magnetic_order": "none", "dimensions_of_bonding": 3, "is_polar": false, "nearest_neighbours_Å": {"As–As": 2.48, "Li–As": 2.79, "Li–Ba": 3.31, "Ba–As": 3.34}, "neighbours": {"Li": "4 As (1 at 2.79, 2 at 2.80 and 1 at 2.97 Å), 1 Li at 2.81 Å and 3 Ba at 3.31 Å [LiAs₄ tetrahedron, angles 106 to 115°]", "Ba1": "6 As (4 at 3.34 and 2 at 3.35 Å), 8 Li at 3.93 Å and 4 Ba at 4.15 Å [BaAs₆ octahedron]", "Ba2": "6 Li at 3.31 Å, 8 As (4 at 3.37, 2 at 3.41 and 2 at 3.83 Å) and 3 Ba (1 at 4.13 and 2 at 4.15 Å)", "As1": "1 As at 2.48 Å, 2 Li at 2.97 Å and 6 Ba (2 at 3.34 and 4 at 3.37 Å)", "As2": "6 Li (2 at 2.79 and 4 at 2.80 Å) and 5 Ba (1 at 3.35, 2 at 3.41 and 2 at 3.83 Å)"}, "lowest_mixture_of_other_formulas": [{"formula": "LiBaAs", "space_group": "P6_3/mmc", "share_of_atoms": 0.545, "formation_energy_eV_per_atom": -1.184, "structure_is_by_analogy": true}, {"formula": "Li2BaAs2", "space_group": "I4/mmm", "share_of_atoms": 0.455, "formation_energy_eV_per_atom": -1.029, "structure_is_from": "OQMD"}], "energy_above_that_mixture_meV_per_atom": -3}, "structure": {"cell": {"a": 4.717, "b": 7.209, "c": 15.751}, "sites": [["Li", "8l", 0, 0.3051, 0.3216], ["Ba", "2a", 0, 0, 0], ["Ba", "4j", 0.5, 0, 0.3689], ["As", "4h", 0, 0.1724, 0.5], ["As", "4i", 0, 0, 0.2127]], "relaxed_in": "r²SCAN", "before_relaxation": {"source": "a measured one from the Crystallography Open Database", "space_group": "Immm", "cell": {"a": 4.703, "b": 7.174, "c": 15.643}, "sites": [["Li", "8l", 0, 0.301, 0.3211], ["Ba", "2a", 0, 0, 0], ["Ba", "4j", 0.5, 0, 0.3685], ["As", "4h", 0, 0.1733, 0.5], ["As", "4i", 0, 0, 0.2122]]}}, "measured": ["Measured at an unlisted temperature: a = 4.703 Å, b = 7.174 Å and c = 15.643 Å (Monconduit and Belin, Acta Crystallographica C, 1999; COD 2008761). The relaxed volume is 1.5% larger. In the measured cell, the relaxed fractional coordinates put every atom within 0.03 Å of its measured place."], "notes_on_the_results": {"notes": ["With a gap as narrow as this crystal's, r²SCAN can put the wrong valley lowest, as it does in Ge.", "Through its 4 As, Li shares faces with 3 Ba, edges with 3 Li and 2 Ba, and corners with 10 Li (Li–As–Li 104 to 158°) and 8 Ba. Through its 6 As, Ba1 shares faces with 4 Ba, edges with 8 Li and 2 Ba, and corners with 4 Li and 12 Ba (Ba–As–Ba 136 to 139°). Through its 8 As, Ba2 shares faces with 6 Li and 5 Ba, edges with 6 Ba, and corners with 14 Li and 8 Ba.", "The relaxed crystal is itself among the listed phases, one from the Materials Project, and the Materials Project or the COD lists a sample in its space group.", "No moments survive from a start with parallel spins.", "The band gap is indirect, from the zone-boundary point k = (0, 0, 1) to a point near k = (0, 0.49, 0.15). The least direct gap lies at a point near k = (0, 0.47, 0.03). Here k is in the reciprocal axes of the conventional cell.", "In r²SCAN, a gap as narrow as this crystal's is often half the real one, or less."]}, "run_times": {"relaxation_and_ground_state": ["The learned potential PET-MAD, first guess at the structure, which DFT may not use (11 atoms): 8 s on 4 vCPUs (Intel Xeon).", "r²SCAN single point, 4 runs (11 atoms): from 8 s (48 k-points, light settings) to 17 s (135 k-points) on 4 vCPUs (AMD EPYC), summing to 55 s.", "r²SCAN relaxation (11 atoms, 64 k-points, 5 steps): 12 s on 4 vCPUs (AMD EPYC).", "r²SCAN single point with band energies (11 atoms, 96 k-points, bands at 109 k-points): 10 s on 16 vCPUs (AMD EPYC).", "r²SCAN single point with band energies, 3 runs (11 atoms, 96 k-points): from 12 s to 15 s (both of those: bands at 11 k-points) on 4 vCPUs (AMD EPYC), summing to 41 s.", "Together these used 10 vCPU-minutes."]}}